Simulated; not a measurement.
{"formula": "NiI2", "space_group": "R-3m", "property": "the electronic and static permittivities, Born charges and optical vibrations at Γ", "method": {"name": "the dielectric response, starting from the crystal as relaxed in r²SCAN+rVV10", "program": "our DFT code", "run_in": "r²SCAN+rVV10, with HSE06's ε∞", "by_quantity": ["birefringence: HSE06, on the structure from r²SCAN+rVV10, of the electrons alone, at long wavelengths; in size", "electronic permittivity: HSE06, on the structure from r²SCAN+rVV10", "refractive index: HSE06, on the structure from r²SCAN+rVV10, of the electrons alone, at long wavelengths"], "in_general": "Perturbation theory gives the electronic permittivity and, except in most magnets, the Born charges. Where it can't take the ground state's functional, another stands in. Harmonic vibrations give the ions' part. Against measurements, r²SCAN's electronic permittivity was typically 5% off (HSE06's 2%), at worst 31% high or 66% low, and the top frequency 3%. Across 120 crystals, r²SCAN's static permittivity was typically 4% off below 20, and 21% above. Our DFT code gives the electrons' response and force constants. A repeat uses VASP. Our own scripts take slopes where runs give only forces or Berry phases, impose symmetry and sum rules, find the modes, and apply Gonze and Lee's formulas."}, "values": {"electronic_permittivity": "5.64 (in HSE06, on the structure from r²SCAN+rVV10)", "static_permittivity": 7.0, "refractive_index": "2.375 (in HSE06, on the structure from r²SCAN+rVV10)", "birefringence": "0.322 (in HSE06, on the structure from r²SCAN+rVV10)", "lowest_optical_vibration_at_Γ_in_cm⁻¹": "78 (in r²SCAN+rVV10)", "highest_vibration_at_Γ_without_the_longitudinal_shift_in_cm⁻¹": "178 (in r²SCAN+rVV10)", "highest_vibration_at_Γ_with_the_longitudinal_shift_in_cm⁻¹": 182}, "structure": {"cell": {"a": 3.928, "c": 19.697}, "sites": [["Ni", "3a", 0, 0, 0], ["I", "6c", 0, 0, 0.2557]], "relaxed_in": "r²SCAN+rVV10", "starting_structure": "a calculated one from the Materials Project"}, "notes_on_the_results": {"notes": ["Our DFT code calculated the vibrations at Γ and the Born charges in r²SCAN+rVV10, from the forces and the Berry phases with atoms moved, for the relaxed crystal, in its magnetic order. Perturbation theory here doesn't take that functional with spin, so the electronic permittivity is HSE06's, on the same structure. The field's k-mesh was a little too coarse. So the response is corrected by half of the change that PBEsol+U shows from that mesh to a converged one, since HSE06's electronic permittivity changed by about that share in our tests. Uncorrected, its mean is 5.59. In our tests HSE06's electronic permittivity was 5% below the measured one in MnO, and 7 to 25% below PBEsol+U's in four oxides.", "Electronic permittivity ε∞, with the ions held: 6.14 in the plane of a and b and 4.64 along c, with a mean of 5.64. Well below the gap and above the vibrations, the mean gives a refractive index of 2.375, and the birefringence is 0.322, with the lower index for a field along c.", "Born charges in e, as means over directions: Ni +1.56 (principal values +0.77, +1.95 and +1.95), I −0.78 (principal values −0.97, −0.97 and −0.39).", "Static permittivity, with the ions free and the cell held: 8.09 in the plane of a and b and 4.86 along c, with a mean of 7.02. Of the 1.38 that the ions add to the mean, 1.30 comes from the vibration at 151 cm⁻¹ (kinetic energy 81% Ni and 19% I). The polar vibrations' mean frequency, weighted by what each adds and taken over inverse squares, is 152 cm⁻¹.", "Optical vibrations at Γ, without the longitudinal shift, in cm⁻¹: 78 (×2), 129, 151* (×2), 178*. Those marked * are infrared-active. The lowest one's kinetic energy is 100% I, and the highest one's 81% Ni and 19% I. With the field that a long polar wave brings, the highest frequency in any direction is 182 cm⁻¹.", "For comparison, the crystal was relaxed again and calculated wholly in PBEsol, with a U of 6.2 eV on Ni, without dispersion forces. Its volume there is 1.2% larger. That gives a mean electronic permittivity of 6.46 and a static one of 7.85, with the lowest vibration at 68 cm⁻¹."], "on_the_method": {"caveats": ["Our DFT code calculated the vibrations at Γ and the Born charges in r²SCAN+rVV10, from the forces and the Berry phases with atoms moved, for the relaxed crystal, in its magnetic order. Perturbation theory here doesn't take that functional with spin, so the electronic permittivity is HSE06's, on the same structure. The field's k-mesh was a little too coarse. So the response is corrected by half of the change that PBEsol+U shows from that mesh to a converged one, since HSE06's electronic permittivity changed by about that share in our tests. Uncorrected, its mean is 5.59. In our tests HSE06's electronic permittivity was 5% below the measured one in MnO, and 7 to 25% below PBEsol+U's in four oxides."]}}, "run_times": {"this_calculation": ["Our DFT code, r²SCAN+rVV10 finite-difference Γ-point phonons with their ground state (6 atoms, 128 k-points, spin-polarised): 99 s on 16 vCPUs (AMD EPYC).", "Our DFT code, r²SCAN+rVV10 single point with Berry-phase polarisation, 4 runs (6 atoms, 10×10×10 k-mesh, spin-polarised): 61 to 96 s each on 16 vCPUs (AMD EPYC), summing to 5.8 min.", "Our DFT code, HSE06 single point (6 atoms, 64 k-points, spin-polarised): 45 s on 16 vCPUs (AMD EPYC).", "Our DFT code, HSE06 DFPT permittivity and Born charges with their ground state (6 atoms, 64 k-points, spin-polarised): 11 min on 32 vCPUs (Intel Xeon).", "Our DFT code, PBEsol+U single point, 2 runs (6 atoms, spin-polarised): 4 s (64 k-points) and 8 s (256 k-points) on 4 vCPUs (AMD EPYC).", "Our DFT code, PBEsol+U single point with band energies, 8 runs (6 atoms, 256 k-points, spin-polarised): from 8 s (bands at 12 k-points) to 16 s (bands at 53 k-points) on 4 vCPUs (AMD EPYC), summing to 97 s.", "Our DFT code, PBEsol+U DFPT permittivity and Born charges with their ground state (6 atoms, 64 k-points, spin-polarised): 96 s on 4 vCPUs (AMD EPYC).", "Our DFT code, PBEsol+U DFPT permittivity and Born charges with their ground state (6 atoms, 128 k-points, 128-point k-mesh for the field's response in a reduced basis, spin-polarised): 66 s on 16 vCPUs (AMD EPYC).", "Our DFT code, PBEsol+U relaxation, 2 runs (6 atoms, spin-polarised): 28 s (64 k-points, 10 steps) and 28 s (256 k-points, 4 steps) on 4 vCPUs (AMD EPYC).", "Our DFT code, PBEsol+U DFPT Γ-point phonons, permittivity and Born charges with their ground state (6 atoms, 128 k-points, 128-point k-mesh for the field's response in a reduced basis, spin-polarised): 6.9 min on 16 vCPUs (AMD EPYC).", "Together these used 11 vCPU-hours."]}}